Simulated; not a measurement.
{"formula": "KZnSbSe3", "space_group": "P2_1/m", "property": "Bader charges", "method": {"name": "r²SCAN+rVV10, with Bader's analysis of the density", "program": "our DFT code", "known_error": "In our tests on over 100 crystals, our DFT code's and VASP's mean charges of an element differed by 0.01 e in the median, and by about 0.3 e at most, in perchlorates, where our DFT code's match a calculation with all the electrons."}, "notes": ["Sites are numbered by element in the order of the structure's list, and are given only where an element's atoms differ by 0.05 e or more.", "A Bader charge is not an oxidation state: in a salt it's usually smaller, and in an alloy it also counts how the atoms share the space.", "Our own script averages the atoms' charges, and gives any maximum of the density on a bond between two like atoms of a non-metal or metalloid to those atoms.", "The values leave out spin–orbit coupling.", "The remaining notes are on the crystal's structure and ground state.", "The gap in r²SCAN+rVV10 is typically 20 to 30% too narrow, by our tests."], "structure": {"cell": {"a": 9.195, "b": 4.083, "c": 9.534, "beta": 102.94}, "sites": [["K", "2e", 0.1755, 0.25, 0.2266], ["Zn", "2e", 0.0878, 0.25, 0.6035], ["Sb", "2e", 0.6572, 0.25, 0.1356], ["Se", "2e", 0.1295, 0.25, 0.8675], ["Se", "2e", 0.5722, 0.25, 0.8559], ["Se", "2e", 0.8117, 0.25, 0.4909]], "relaxed_in": "r²SCAN+rVV10", "starting_structure": "a calculated one from the Alexandria database"}, "values": {"mean_charges_e": {"K": 0.82, "Zn": 0.77, "Sb": 1.07, "Se": -0.89}, "charges_of_unlike_sites_e": {"Se1": -0.88, "Se2": -0.82, "Se3": -0.96}, "mean_basin_volumes_Å3": {"K": 21.4, "Zn": 14.2, "Sb": 23.1, "Se": 35.6}}, "ground_state": {"method": "r²SCAN+rVV10", "program": "our DFT code", "energy_above_hull_meV_per_atom": 34, "magnetic_order": "none"}, "notes_on_the_results": {"notes": ["The basins leave out 5% of the cell, where the density is under 0.001 electrons per bohr³."]}, "run_times": {"this_property": ["Our DFT code, r²SCAN+rVV10 single point with Bader charges (12 atoms, 120 k-points): 19 s on 16 vCPUs (Intel Xeon)."]}}